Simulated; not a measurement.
{"formula": "KLiS", "space_group": "P6_3/mmc", "property": "Bader charges", "method": {"name": "r²SCAN, with Bader's analysis of the density", "program": "our DFT code", "known_error": "In our tests on over 100 crystals, our DFT code's and VASP's mean charges of an element differed by 0.01 e in the median, and by about 0.3 e at most, in perchlorates, where our DFT code's match a calculation with all the electrons."}, "notes": ["A Bader charge is not an oxidation state: in a salt it's usually smaller, and in an alloy it also counts how the atoms share the space.", "Our own script averages the atoms' charges, and gives any maximum of the density on a bond between two like atoms of a non-metal or metalloid to those atoms.", "The remaining notes are on the crystal's structure and ground state.", "A real form can lie above another if it is made at high pressure or temperature. DFT can also misrank two forms, as r²SCAN puts rutile above anatase, and hcp Co above bcc.", "The gap in r²SCAN is typically 20 to 30% too narrow, by our tests."], "caution": "The crystal's structure or ground state is in some doubt; see the notes after the results.", "structure": {"cell": {"a": 4.194, "c": 8.953}, "sites": [["K", "2a", 0, 0, 0], ["Li", "2c", "1/3", "2/3", 0.25], ["S", "2d", "1/3", "2/3", 0.75]], "relaxed_in": "r²SCAN", "starting_structure": "a calculated one from the Materials Project"}, "values": {"mean_charges_e": {"K": 0.78, "Li": 0.87, "S": -1.65}, "mean_basin_volumes_Å3": {"K": 21.5, "Li": 4.1, "S": 42.6}}, "ground_state": {"method": "r²SCAN", "program": "our DFT code", "energy_above_hull_meV_per_atom": 51, "magnetic_order": "none"}, "notes_on_the_results": {"notes": ["The remaining notes are on the crystal's structure and ground state.", "The crystal lies 51 meV per atom above another structure of this formula, one from the Materials Project in space group P4/nmm."]}, "run_times": {"this_property": ["Our DFT code, r²SCAN single point with Bader charges (6 atoms, 405 k-points): 5 s on 4 vCPUs (AMD EPYC)."]}}